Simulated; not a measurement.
{"formula": "Li3PaTi4O12", "space_group": "Im-3", "property": "refractive index and optical absorption", "method": {"name": "r²SCAN by independent particles, moved to HSE06's gap, without excitons, local fields, phonons or spin–orbit coupling", "program": "dft", "known_error": "In our tests on 54 crystals with direct gaps over 1.2 eV, it missed the refractive index measured below the gap by 3% on average, while Abbe numbers were about a quarter too high, and absorption near the edge was often only half the measured."}, "notes": ["If p, d or f levels of Pa form a band edge, spin–orbit coupling mixes them, which can brighten a weak or forbidden transition, though not one that parity forbids. r²SCAN misplaces the f levels of Pa, so the transitions from or to them are unreliable.", "The onsets share the error of HSE06's gap. In our three tests on gaps that end in an empty f level, HSE06 without spin–orbit coupling lay 0 to 1.1 eV above the measured optical gap.", "The remaining notes are on the crystal's structure and ground state.", "Few compounds of Pa have been made, so a missing competing phase is likelier than usual.", "Where empty 5f levels set the gap, that in r²SCAN can be far narrower than a hybrid functional's, and we haven't tested it against measurement."], "structure": {"cell": {"a": 7.402}, "sites": [["Li", "6b", 0, 0.5, 0.5], ["Pa", "2a", 0, 0, 0], ["Ti", "8c", 0.25, 0.25, 0.25], ["O", "24g", 0, 0.1789, 0.2858]], "relaxed_in": "r²SCAN", "starting_structure": "a calculated one from the Alexandria database"}, "values": {"refractive_index_at_long_wavelengths": 2.35, "electronic_permittivity": 5.53, "refractive_index_at_589_nm": 2.46, "abbe_number": 16, "onset_of_direct_absorption_at_1_per_μm_eV": 3.52, "onset_above_band_gap_eV": 0.41, "onset_of_direct_absorption_at_10_per_μm_eV": 3.81, "direct_absorption_at_589_nm_per_μm": 0, "efficiency_of_an_ideal_solar_cell_0.5_μm_thick_by_direct_absorption_percent": 1.4}, "ground_state": {"method": "r²SCAN", "program": "dft", "energy_above_hull_meV_per_atom": 67, "magnetic_order": "none"}, "notes_on_the_results": {"notes": ["Every transition is moved up by 1.12 eV, which makes the least direct gap 3.11 eV, as in HSE06. That is also its band gap.", "The transition across r²SCAN's least direct gap, at H, is weak: its Kane energy 2|p|²/m is 0.04 eV, as a mean over polarisations. That is summed over the 3 transitions within about 0.03 eV of the lowest. The first transition at that point whose mean Kane energy is 1 eV or more lies 0.68 eV higher.", "Direct absorption that is under 1 per μm, but can still matter in a thick piece, begins at the least direct gap of 3.11 eV.", "Up to 10 eV, the mean ε₂, smoothed by 0.1 eV, has peaks of 7.7 at 5.5 eV and 4.9 at 8.0 eV.", "Sunlight (AM1.5G) offers 1.3 mA/cm² above the band gap of 3.11 eV, of which a film 500 nm thick on a mirror, with no reflection at its front, absorbs 0.6. With only the radiative loss of a perfect absorber with that gap, a film's efficiency would be 1.4%."]}, "run_times": {"this_property": ["HSE06 single point with band energies (20 atoms, 4×4×4 k-mesh, bands at 1 k-point): 43 s on 16 vCPUs (Intel Xeon).", "r²SCAN single point with independent-particle optics (20 atoms, 5×5×5 k-mesh, 153 bands, k·p interpolation between the k-points): 39 s on 4 vCPUs (Intel Xeon).", "r²SCAN single point with independent-particle optics (20 atoms, 5×5×5 k-mesh, 1 k-point for the optics, 59 empty bands): 10 s on 4 vCPUs (Intel Xeon).", "Together these used 15 vCPU-minutes."]}}